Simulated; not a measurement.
{"formula": "Li2PuCl6", "space_group": "P4_2/mnm", "property": "band gap", "method": {"name": "HSE06, without phonons or spin–orbit coupling", "program": "dft", "known_error": "We have no test on such magnets, and in our tests on four magnetic dioxides of actinides HSE06 missed the measured gap by 0.3 eV on average."}, "notes": ["The least direct gap is taken within one spin.", "HSE06's band edges were sought on its k-mesh, at points where the ground state's bands lie at or near their edges, and where its own levels pointed to a narrower gap. So a place that symmetry doesn't fix is usually taken from those bands, and is only rough.", "Spin–orbit coupling, which is left out, splits a partly filled f shell, and may change this gap markedly.", "Coordinates of k are in the reciprocal axes of the conventional cell.", "The remaining notes are on the crystal's structure and ground state.", "A partly filled 5f shell has several states in r²SCAN, and a calculation can end in one that is up to 0.1 eV per atom above the lowest, with another gap and another ranking of the magnetic orders.", "r²SCAN puts the filled 5f levels of plutonium too high and the empty ones too low, so the real gap may be much wider than r²SCAN's, as it was by 1.5 to 2 eV in our tests of three dioxides.", "r²SCAN can choose the wrong magnetic order, or give one to a crystal that really has none."], "caution": "The crystal's structure or ground state is in some doubt; see the notes after the results.", "structure": {"cell": {"a": 6.149, "c": 11.531}, "sites": [["Li", "4e", 0, 0, 0.3338], ["Pu", "2a", 0, 0, 0], ["Cl", "4f", 0.302, 0.302, 0], ["Cl", "8j", 0.3033, 0.3033, 0.3299]], "relaxed_in": "r²SCAN", "starting_structure": "a calculated one from the Alexandria database"}, "values": {"band_gap_eV": 2.51, "gap_type": "indirect", "valence_top_at": "Γ", "conduction_bottom_at": "near k = (0.26, 0.26, 0.5)", "least_direct_gap_eV": 2.62, "least_direct_gap_at": "Γ", "band_gap_with_spin_orbit_eV": null}, "ground_state": {"method": "r²SCAN", "program": "dft", "energy_above_hull_meV_per_atom": 1, "band_gap_eV": 1.11, "band_gap_with_spin_orbit_eV": 1.19, "magnetic_order": "ferromagnetic", "kind_of_order_is_decided_in_this_method": false}, "notes_on_the_results": {"notes": ["Both edges belong to the majority spin.", "HSE06 with spin–orbit coupling isn't set up here for magnets. The change that the coupling makes in r²SCAN would leave a gap of 2.59 eV, but what it does to this partly filled shell there needn't hold in HSE06.", "The remaining notes are on the crystal's structure and ground state.", "The ground state's moments on plutonium are the spins alone, without the orbital moments that spin–orbit coupling brings. The real moments on plutonium, and their order, may be quite different, or they may vanish.", "The magnetic order is undecided, since the lowest states are too close to rank with confidence."]}, "run_times": {"this_property": ["HSE06 single point with band energies, 2 runs (18 atoms, 18 k-points, bands at 8 k-points, spin-polarised): 8.9 to 13 min each on 16 vCPUs (Intel Xeon).", "PBEsol+U single point, 2 runs (18 atoms, 8 k-points, spin-polarised): 18 to 25 s each on 4 vCPUs (Intel Xeon).", "PBEsol+U search for the lowest filling of the orbitals (18 atoms, 8 k-points, spin-polarised, light settings): 3.2 min on 4 vCPUs (Intel Xeon).", "Together these used 6.0 vCPU-hours."]}}